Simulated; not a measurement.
{"formula": "C34H44", "space_group": "P-1", "property": "refractive index and optical absorption", "method": {"name": "r²SCAN+rVV10 by independent particles, moved to HSE06's gap, without excitons, local fields, phonons or spin–orbit coupling", "program": "dft", "known_error": "In our tests on three crystals of molecules or rare-gas atoms the refractive index was 6 to 9% too high, partly because their relaxed cells are denser than the measured ones."}, "notes": ["Local fields, which are strong in a molecule or a molecular ion, would lower the index most along its bonds, and can halve the birefringence.", "The onsets rest on HSE06's gap, which is too narrow in such crystals, and leave out excitons, which lower a real edge and so take back much of that error, or reverse it. In our two tests, that gap lay 0.3 and 0.4 eV above the measured edge of absorption.", "Coordinates of k are in the reciprocal axes of the conventional cell."], "caution": "The crystal's structure or ground state is in some doubt; see the notes after the results.", "values": {"refractive_index_at_long_wavelengths": 1.84, "electronic_permittivity": 3.42, "refractive_index_at_589_nm": 2.26, "refractive_index_at_589_nm_by_polarisation": {"at 31° from b": 1.6, "at 15° from c": 2.26, "at 46° from a": 2.9}, "birefringence_at_long_wavelengths": 0.501, "birefringence_at_589_nm": 1.3, "abbe_number": null, "onset_of_direct_absorption_at_1_per_μm_eV": 2.08, "onset_above_band_gap_eV": 0.0, "onset_of_direct_absorption_at_10_per_μm_eV": 2.34, "direct_absorption_at_589_nm_per_μm": 4.9, "efficiency_of_an_ideal_solar_cell_0.5_μm_thick_by_direct_absorption_percent": 10.8}, "structure": {"cell": {"a": 5.26, "b": 8.427, "c": 14.897, "alpha": 101.89, "beta": 98.93, "gamma": 97.43}, "sites": [["C", "2i", 0.013, 0.4945, 0.3681], ["C", "2i", 0.0164, 0.0244, 0.6744], ["C", "2i", 0.0805, 0.0118, 0.1777], ["C", "2i", 0.0817, 0.0643, 0.7749], ["C", "2i", 0.1151, 0.058, 0.5236], ["C", "2i", 0.1838, 0.5654, 0.3075], ["C", "2i", 0.1729, 0.0958, 0.6215], ["C", "2i", 0.2152, 0.0932, 0.3731], ["C", "2i", 0.2212, 0.6288, 0.6901], ["C", "2i", 0.2274, 0.6566, 0.9345], ["C", "2i", 0.2738, 0.1299, 0.4702], ["C", "2i", 0.3072, 0.128, 0.2244], ["C", "2i", 0.3231, 0.1871, 0.8223], ["C", "2i", 0.3325, 0.6733, 0.0376], ["C", "2i", 0.3777, 0.1706, 0.3196], ["C", "2i", 0.3865, 0.7043, 0.6297], ["C", "2i", 0.4128, 0.2052, 0.9265], ["H", "2i", 0.037, 0.9844, 0.102], ["H", "2i", 0.0474, 0.5673, 0.9094], ["H", "2i", 0.0534, 0.4059, 0.5862], ["H", "2i", 0.0822, 0.6408, 0.2672], ["H", "2i", 0.1274, 0.4335, 0.4145], ["H", "2i", 0.1524, 0.7255, 0.7367], ["H", "2i", 0.1877, 0.7126, 0.0792], ["H", "2i", 0.1865, 0.7741, 0.9204], ["H", "2i", 0.24, 0.4668, 0.2584], ["H", "2i", 0.264, 0.2464, 0.9658], ["H", "2i", 0.2615, 0.7609, 0.5837], ["H", "2i", 0.3621, 0.6428, 0.3497], ["H", "2i", 0.2962, 0.3084, 0.8096], ["H", "2i", 0.3472, 0.1831, 0.656], ["H", "2i", 0.3393, 0.5669, 0.7348], ["H", "2i", 0.3637, 0.553, 0.0501], ["H", "2i", 0.3693, 0.6162, 0.8921], ["H", "2i", 0.4263, 0.1836, 0.1821], ["H", "2i", 0.4478, 0.2163, 0.5068], ["H", "2i", 0.4418, 0.085, 0.9403], ["H", "2i", 0.4501, 0.6051, 0.5825], ["H", "2i", 0.4849, 0.1543, 0.7879]], "relaxed_in": "r²SCAN+rVV10", "starting_structure": "a measured one from the Crystallography Open Database"}, "ground_state": {"method": "r²SCAN+rVV10", "program": "dft", "energy_above_hull_meV_per_atom": 78, "magnetic_order": "none"}, "notes_on_the_results": {"notes": ["Every transition is moved up by 0.51 eV, which makes the least direct gap 2.08 eV, as in HSE06. That is also its band gap.", "The transition across r²SCAN+rVV10's least direct gap, at the zone-boundary point k = (0, 0, 0.5), is weak: its Kane energy 2|p|²/m is 0.28 eV, as a mean over polarisations. The first transition at that point whose mean Kane energy is 1 eV or more lies 1.64 eV higher.", "Some polarisation reaches 1 per μm at 2.08 eV, and each has done so by 3.89 eV. But they don't all reach it at once until 5.55 eV.", "Up to 9 eV, the mean ε₂, smoothed by 0.1 eV, has 7 peaks, of which the lowest in energy and the most prominent are 1.3 at 2.2 eV, 11 at 3.9 eV, 1.6 at 4.8 eV and 1.3 at 6.8 eV.", "Light of 589 nm lies above the direct gap, so the index there is the real part of a complex one, which we haven't tested and which can change fast with the wavelength. The mean index doesn't rise from 656 nm to 486, where it is 2.00 and 1.74, so it has no Abbe number.", "The mean indices, the absorption, its onsets and the efficiency are from n and k averaged over the three principal polarisations, whose permittivities are the eigenvalues of the complex tensor. The electronic permittivity is the mean of those eigenvalues in the static limit, and so needn't be the mean index squared. At 589 nm the three polarisations have indices of 1.61, 2.26 and 2.90, and coefficients 4πk/λ of 0.11, under 0.01 and 15 per μm. The onsets that are given for single polarisations are for linear ones, which needn't be these. Where the polarisations differ much, a real film or powder can be far from their mean, depending on its grains' size and orientation.", "Sunlight (AM1.5G) offers 12.9 mA/cm² above the band gap of 2.08 eV, of which a film 500 nm thick on a mirror, with no reflection at its front, absorbs 6.6. With only the radiative loss of a perfect absorber with that gap, a film's efficiency would be 10.8%.", "At photon energies where a polarisation has a negative ε₁ and an ε₂ under 0.05, it reflects light and hardly absorbs it, so its k counts as zero in the absorption, the onsets and the efficiency.", "The remaining notes are on the crystal's structure and ground state.", "Its volume ends 7% smaller than in the measured structure from which it began. The calculation leaves out thermal and zero-point expansion.", "In our tests on crystals of molecules, so narrow a gap in r²SCAN+rVV10 was typically 25 to 40% narrower than HSE06's, which may itself be too narrow."]}, "run_times": {"this_property": ["HSE06 single point with band energies (78 atoms, 20 k-points, bands at 6 k-points): 39 s on 32 vCPUs (Intel Xeon).", "r²SCAN+rVV10 single point with independent-particle optics (78 atoms, 30 k-points, 257 bands, k·p interpolation between the k-points): 76 s on 16 vCPUs (Intel Xeon).", "r²SCAN+rVV10 single point with independent-particle optics (78 atoms, 30 k-points, 1 k-point for the optics, 97 empty bands): 49 s on 16 vCPUs (Intel Xeon).", "Together these used 54 vCPU-minutes."]}}